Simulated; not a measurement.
{"material": "amorphous La₅₁Al₃₆Si₁₃ oxide", "family": "silicate, aluminate and oxynitride glasses", "design": {"Al": 36, "Mg": 0, "Sr": 0, "La": 51, "Y": 0, "Sc": 0, "Ta": 0, "Ti": 0, "nitrogen": 0}, "nominal_atomic_percent": {"La": 19.88, "Al": 14.04, "Si": 5.07, "O": 61.01}, "method": "A learned potential (a NEP fitted to r²SCAN) cooled 16 melts of about 400 atoms from 3330 K at 7 K/ps in LAMMPS. Anions were kept from pairing in the melts, and any percentage of N in the name is of the anions. The densities and neighbours are the potential's, at 300 K, over the 16 that stayed amorphous. The mean coordination counts the anions around a cation, which lie within 2.4 Å of Al, 3.2 Å of La and 2.1 Å of Si. The neighbours are counted in the same way. The rest are means over small cells, which the potential quenched faster. r²SCAN in the DFT code relaxed the atoms without spin, in a cell whose volume the potential had set, and HSE06 was run on the result. A gap lies between a cell's highest filled and lowest empty levels at Γ, so tail and defect states count. The formation energy is from the elements' crystals and O₂ and N₂ molecules, with no correction. The quench is many orders of magnitude faster than any real melt's, and the glass has no hydrogen or pores, so a deposited film may be denser or lighter. This composition may crystallise or unmix when it is really melted.", "check_against_measurements": {"summary": "This method's density was compared with 56 measurements on bulk silicate, aluminate and oxynitride glasses, of which 23 were new after the potential's last refit. It was 4% low on average and 11% low at worst, in the only glass with Ta, and a change between two glasses was off by 3.7% (root mean square). Only one glass had Ti, and every one with nitrogen also had Mg, Sr, Sc, Y or La. The number density is the same quantity over the known mean mass, so it has the same errors. No deposited film was compared, and nor was any gap, formation energy or coordination number.", "properties": {"density": {"bar": "met", "least_change_taken_as_resolved": "8%"}, "number density": {"bar": "met", "least_change_taken_as_resolved": "8%"}}}, "density_g_per_cm3": {"mean": 4.782, "standard_error": 0.011}, "atoms_per_nm3": {"mean": 67.581, "standard_error": 0.15}, "mean_coordination": {"mean": 5.586, "standard_error": 0.014}, "formation_energy_ev_per_atom": {"mean": -3.419, "standard_error": 0.005}, "r2scan_gap_ev": {"mean": 4.167, "standard_error": 0.095}, "hse06_gap_ev": {"mean": 5.236, "standard_error": 0.107}, "each_glass_density_g_per_cm3": [4.846, 4.764, 4.753, 4.766, 4.789, 4.798, 4.708, 4.763, 4.807, 4.779, 4.822, 4.874, 4.805, 4.776, 4.715, 4.742], "neighbours": {"Al": {"O": {"number": 4.082, "distance_angstrom": 1.779}}, "La": {"O": {"number": 7.049, "distance_angstrom": 2.566}}, "Si": {"O": {"number": 4.003, "distance_angstrom": 1.639}}}, "small_cells": {"asked": 6, "relaxed": 6, "with_hse06": 6, "whose_relaxation_ended_early": 0, "with_crystalline_order": 0}, "run_times": ["a learned potential's quench at 7 K/ps in LAMMPS, 4 melts to a run, 4 runs (400 to 403 atoms): 2,199 to 4,272 s each on 4 vCPUs (Intel Xeon).", "a learned potential's quench of 6 small cells in LAMMPS (82 atoms): 133 s on 4 vCPUs (Intel Xeon).", "r²SCAN relaxation, 6 runs (77 to 82 atoms): 45 to 78 s each on 16 vCPUs (AMD EPYC, Intel Xeon).", "r²SCAN single point, 6 runs (77 to 82 atoms): 6 to 12 s each on 16 vCPUs (AMD EPYC, Intel Xeon).", "HSE06 single point, 6 runs (77 to 82 atoms): 13 to 36 s each on 16 vCPUs (AMD EPYC, Intel Xeon)."]}